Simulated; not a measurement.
{"formula": "TiFe2Ir", "space_group": "P4/mmm", "property": "Mössbauer parameters", "of": {"nucleus": "193Ir"}, "method": {"name": "r²SCAN", "program": "dft", "known_error": "These runs use the DFT code's usual PAW data, as the ground state did."}, "notes": ["The hyperfine field rests on the calculated magnetic order, leaves out its orbital and dipolar parts, which can be as large, and isn't given as a value. It has hardly been tested at this nucleus, and may be several times off.", "Spin–orbit coupling is left out, which can move the gradients at and beside Ir. In our tests it moved some heavy elements' by next to nothing, and Bi's in Bi₂Se₃ by over half.", "The gradients are those of the magnetic state, whose order, uneven filling of the orbitals or slight distortion can give a site a gradient or an asymmetry that the structure's symmetry forbids.", "The remaining notes are on the crystal's structure and ground state.", "r²SCAN puts the magnetic metals Cr, Fe and Co too low in energy beside many of their compounds, so one that has been made can seem unstable, most of all where that element is among its competing phases.", "r²SCAN can give a metal moments that are too large, or that the real one lacks, and can choose the wrong order."], "values": {"sites": {"Ir": {"isomer_shift_mm_per_s": 1.44, "quadrupole_splitting_mm_per_s": -2.74, "Vzz_1e21_V_per_m2": -17.8, "asymmetry": 0, "Vzz_axis": "along c", "contact_hyperfine_field_T": null}}}, "structure": {"cell": {"a": 3.625, "c": 4.094}, "sites": [["Ti", "1a", 0, 0, 0], ["Fe", "2e", 0, 0.5, 0.5], ["Ir", "1c", 0.5, 0.5, 0]], "relaxed_in": "r²SCAN", "starting_structure": "a calculated one from the Alexandria database"}, "ground_state": {"method": "r²SCAN", "program": "dft", "energy_above_hull_meV_per_atom": 106, "magnetic_order": "ferrimagnetic"}, "notes_on_the_results": {"notes": ["The parameters are for atoms at rest. Velocities are for the γ ray of 73 keV. The splitting has the sign of eQVzz, for the ground level's tabulated quadrupole moment Q of +751 mb (Stone, IAEA, INDC(NDS)-0833, 2021).", "At Ir the calculation gives a contact hyperfine field of −104.5 T, counted as positive along the crystal's net spin moment.", "By Löwdin's projections in the DFT code, Ir's d orbitals hold 8.10 electrons, and dxy + dx²−y² − (dxz + dyz)/2 − dz² is +0.03, with z along the axis of Vzz. These counts move charge from anions to cations, so they compare only between sites with like neighbours, and to about 0.03 electron. A positive imbalance makes Vzz more positive, but uneven p orbitals, which aren't counted, often outweigh it.", "The isomer shift is against Ir metal, from the density at the nucleus by a straight line that is fitted to the measured shifts of 7 sites. So few sites make the known error itself unsure, and five of them are complex ions, which we calculated in salts of our own choice."]}, "run_times": {"this_property": ["r²SCAN single point with electric field gradients (4 atoms, 18,392 k-points, spin-polarised): 93 s on 16 vCPUs (Intel Xeon).", "r²SCAN single point with electric field gradients on a coarser k-mesh as a check (4 atoms, 7,220 k-points, spin-polarised): 1.9 min on 4 vCPUs (Intel Xeon).", "r²SCAN single point (4 atoms, 3,718 k-points, spin-polarised): 87 s on 4 vCPUs (Intel Xeon).", "Together these used 38 vCPU-minutes."]}}